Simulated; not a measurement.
{"property": "migration barrier of a dopant or an impurity", "host": "Y2O3", "host_structure": "bixbyite", "guest": "Ge", "defect": "interstitial Ge", "charge": 0, "unpaired_electrons": 0, "choice_of_charge": "A rough first look in r²SCAN tried the charges +4, +2 and 0. This one was taken as the lowest of those over part of the gap. It needn't be the stable one at a given Fermi level.", "definition": "The highest point of the lowest path that was found on which the guest can travel without end in at least one direction, counted from the defect's lowest form (a form is a relaxed local minimum), at a fixed charge and spin. As for diffusion in equilibrium, the path needn't pass through that form, though a guest that starts there has to get out of it first. The guest may take a host atom's site while that atom stays beside it (within 3.3 Å for the lowest form, unless the path has a lower one, and about 4.7 Å on the way, or 0.3 Å more in the larger cell). It leaves out the energy to form the defect, and any trapping at others.", "method": "Plane-wave PAW DFT in our DFT code, on the host's r²SCAN lattice, with the supercell fixed and all atoms free. Forms were relaxed from many starts and joined by climbing-image elastic bands, in r²SCAN at 420 eV, in 80 sites with one mean-value k-point. The search then went on from its low forms and hops in 320 sites with the Γ point. In all it took 154 relaxations and 107 bands in r²SCAN. r²SCAN's barrier is from single points on the deciding structures, at 520 eV with one mean-value k-point. HSE06's adds to each of those the change from r²SCAN to HSE06 in the 80-site cell, where both relaxed the forms and the bands. HSE06 had no search of its own. The barrier has no spin polarisation. Single points at 420 eV, with the searches' k-points, then tested the lowest form and the highest saddle against r²SCAN's triplet and, if that lay under 2.5 eV above, against a start with opposite spins. Warnings about magnetism can come from those. There is no zero-point, thermal, spin–orbit or added dispersion term.", "known_errors": "Against measured barriers of interstitials, r²SCAN missed 13 in covalent semiconductors, mostly silicon, by 0.11 eV on average (at worst 0.75 too low); 5 of H, Li and He in TiO₂, SnO₂ and In₂O₃ by 0.42 eV on average (at worst 1.15 too low); and 10 loosely measured ones, most in nitrides, by 0.43 eV on average (at worst 1.15 too low). HSE06 did about as well. None was of a halogen or in HfO₂, ZrO₂ or Al₂O₃, and a measured barrier can include trapping or be along a harder direction. The search can miss a lower form or path. A second one, with other random starts and twice the effort, moved 3 of 97 barriers by over 0.1 eV. VASP, on the same structures, came within 0.02 eV of 18 r²SCAN barriers of closed-shell defects in hosts with a gap, on average, and 0.11 at worst.", "migration_barrier_eV": {"r2SCAN": 0.87, "HSE06": 0.91}, "r2SCAN_barrier_is_for_travel": "in all three dimensions", "directions": {"about": "These are r²SCAN's as relaxed, and those by extent count from form A. Directions and planes are in the conventional cell, and stand for their equivalents, which together may span more dimensions than one path does. All but the lowest had a lighter search, and so are upper bounds.", "r2SCAN_barriers_by_extent_of_travel_eV": {"in all three dimensions": 0.87}}, "path": {"about": "Structures and energies here are r²SCAN's as relaxed, before the final single points, and energies count from form A. A letter stands for all of a form's copies by symmetry, and a hop may be taken either way. Up to five of the lowest forms are listed, with those on the path. Other atoms than those named may lie well off their sites.", "forms": {"A": {"r2SCAN_energy_eV": 0.0, "is": "Ge between the sites. Nearest to the guest are 2 O at 1.88 to 1.91 Å."}, "B": {"r2SCAN_energy_eV": 0.13, "is": "Ge between the sites, with a displaced O atom 1.9 Å from it. Nearest to the guest are 2 O at 1.88 to 1.92 Å."}, "C": {"r2SCAN_energy_eV": 0.3, "is": "Ge between the sites, with a displaced Y atom 2.7 Å from it. Nearest to the guest are 3 O at 2.22 to 2.24 Å and 1 Y at 2.66 Å."}, "D": {"r2SCAN_energy_eV": 0.32, "is": "Ge between the sites. Nearest to the guest are 2 O at 1.88 to 1.92 Å."}, "E": {"r2SCAN_energy_eV": 0.43, "is": "Ge between the sites, with a displaced O atom 3.5 Å from it. Nearest to the guest are 2 O at 1.95 to 1.97 Å."}, "F": {"r2SCAN_energy_eV": 0.51, "is": "Ge between the sites, with a displaced O atom 3.8 Å from it. Nearest to the guest are 2 O at 1.92 to 1.94 Å."}, "G": {"r2SCAN_energy_eV": 0.79, "is": "Ge between the sites. Nearest to the guest are 2 O at 1.97 to 1.98 Å."}}, "hops": [{"hop": 1, "between": ["D", "A"], "largest_moves": "O by 1.9 Å and Ge by 0.5 Å", "r2SCAN_energies_along_it_eV": [0.32, 0.61, 0.87, 0.68, 0.36, 0.08, 0.0], "is_the_highest": true}, {"hop": 2, "between": ["F", "D"], "largest_moves": "Ge by 1.0 Å", "r2SCAN_energies_along_it_eV": [0.51, 0.57, 0.69, 0.45, 0.32]}, {"hop": 3, "between": ["E", "F"], "largest_moves": "Ge by 0.9 Å", "r2SCAN_energies_along_it_eV": [0.43, 0.53, 0.69, 0.58, 0.51]}, {"hop": 4, "between": ["E", "C"], "largest_moves": "O by 1.9 Å", "r2SCAN_energies_along_it_eV": [0.43, 0.64, 0.78, 0.59, 0.39, 0.3]}, {"hop": 5, "between": ["A", "A"], "largest_moves": "O by 0.9 Å, O by 0.9 Å and Ge by 0.7 Å", "r2SCAN_energies_along_it_eV": [0.0, 0.03, 0.22, 0.41, 0.29, 0.11, 0.02, 0.0]}], "a_sequence_of_hops_that_repeats": [1, 2, 3, 4, 4, 3, 2, 1, 5], "at_the_highest_saddle": "Nearest to the guest are 2 O at 1.90 to 1.91 Å."}, "r2SCAN_as_relaxed_by_sites_in_the_supercell_eV": {"80": 0.85, "320": 0.87, "80, for the larger cell's form and saddle": 0.86}, "structures": {"about": "The cells are the host's r²SCAN ones. The atoms are those within 4.5 Å of the guest, in Å from it, as r²SCAN relaxed them. The saddle needn't lie beside the lowest form.", "space_group": "Ia-3 (206)", "conventional_cell_ang": [[10.609, 0.0, 0.0], [0.0, 10.609, 0.0], [0.0, 0.0, 10.609]], "supercell_ang": [[-10.609, 10.609, 10.609], [10.609, -10.609, 10.609], [10.609, 10.609, -10.609]], "lowest_form": ["Ge 0.00 0.00 0.00", "O -0.96 1.61 -0.12", "O -0.82 -0.79 1.53", "Y -2.65 0.12 0.36", "Y 0.99 0.33 -2.53", "O 2.05 -1.25 -1.36", "Y 0.89 -2.62 0.23", "Y 0.85 2.83 0.41", "Y 3.05 0.14 0.32", "O 2.26 1.76 -1.11", "Y 0.82 -0.15 3.00", "O 1.95 1.51 1.99", "O 2.26 -1.51 1.70", "O -3.20 -1.54 -1.05", "O -0.21 -1.17 -3.59", "O -0.68 -3.60 -1.05", "Y -1.89 2.79 -1.91", "O -0.64 1.68 -3.46", "Y -1.83 -2.44 -2.59", "O -3.61 1.42 -1.18", "O -3.20 1.79 1.78", "Y -1.91 -2.50 2.66", "O -0.25 -3.82 1.80", "O -3.64 -1.18 1.88", "O -0.24 4.16 -1.14", "O -0.68 3.88 1.76", "O -0.27 1.42 4.16"], "highest_saddle": ["Ge 0.00 0.00 0.00", "O -0.94 1.12 -1.21", "O 1.16 1.10 1.04", "Y 0.23 -0.43 2.74", "Y -2.71 -0.51 -0.49", "O 1.44 -1.92 1.48", "Y 0.28 -0.50 -2.80", "Y 2.82 -0.50 0.10", "Y 0.13 -2.86 -0.23", "Y 0.16 2.88 -0.15", "O -1.19 -1.90 -1.83", "O 1.92 -1.77 -1.51", "O -2.53 -2.17 0.76", "O -3.70 0.67 1.11", "O -1.19 1.06 3.60", "O -1.23 3.47 1.49", "O 1.55 3.45 -1.78", "Y -2.17 2.24 -2.80", "Y 2.50 2.28 2.51", "O 3.97 0.60 -1.43", "O 1.56 1.04 -3.83", "O 1.71 0.66 3.90", "Y -2.81 2.21 2.48", "O -3.82 1.08 -1.80", "O -1.31 0.60 -4.12", "O -1.34 3.93 -1.44", "O 1.67 3.92 1.14", "O 4.05 1.04 1.44", "O -0.93 -1.85 3.94"]}, "warnings_in_any_run_including_those_set_aside": {"cutoff_below_recommended": "The cutoff of 420 eV is below the recommended 500 eV.", "changed_orbitals": "An atom's p, d or f electrons moved to other orbitals or atoms between two SCF runs.", "neb_end_point": "The last end point is at least 0.118 eV higher than another geometry on the same side of the energy maximum, so the barrier from this end point is underestimated.", "lost_moment": "An atom or the cell lost its initial magnetic moment."}, "run_times": ["a first look at one charge, with several r²SCAN relaxations side by side, in our DFT code (81 atoms): 244 s on 16 vCPUs (Intel Xeon).", "a stretch of the search, which is many r²SCAN relaxations and elastic bands, in our DFT code, 4 runs (81 to 321 atoms): 3,061 to 6,627 s each on 16 vCPUs (AMD EPYC).", "r²SCAN single point, in our DFT code, 2 runs (81 atoms): 16 to 18 s each on 16 vCPUs (AMD EPYC).", "r²SCAN single point, at the higher cutoff and on the finer mesh, in our DFT code, 7 runs (321 atoms): 151 to 177 s each on 16 vCPUs (AMD EPYC).", "relaxations in r²SCAN and then in HSE06, in our DFT code, 2 runs (81 atoms): 85 to 90 s each on 16 vCPUs (AMD EPYC).", "elastic bands in r²SCAN and then in HSE06, with their ends' relaxations, in our DFT code, 5 runs (81 atoms): 304 to 457 s each on 16 vCPUs (AMD EPYC).", "HSE06 single point, in our DFT code (81 atoms): 73 s on 16 vCPUs (AMD EPYC).", "r²SCAN single points that test a closed shell against spin-polarised states, in our DFT code (321 atoms): 675 s on 16 vCPUs (AMD EPYC).", "r²SCAN and HSE06 single points that test a closed shell against spin-polarised states, in our DFT code, 2 runs (81 atoms): 195 to 366 s each on 16 vCPUs (AMD EPYC)."]}